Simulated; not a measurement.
{"formula": "C13H12N2O4", "space_group": "P2_1", "property": "effective masses", "method": {"name": "r²SCAN+rVV10 without spin–orbit coupling or phonons, as the bare bands' conductivity masses, averaged over each edge's carriers at 300 K", "program": "The DFT code and BoltzTraP2 26.3.1"}, "notes": ["A carrier's mass is the harmonic mean over directions.", "The distance to the next band is the least at one k-point, among the states within 0.1 eV of the edge.", "A density-of-states mass gives the effective density of states at 300 K, and can lie under the conductivity mass where a band isn't parabolic.", "Values are capped at 50 mₑ. A heavier mass is only rough, and the interpolation's noise can make it far too light.", "Coordinates of k are in the reciprocal axes of the conventional cell.", "The remaining notes are on the crystal's structure and ground state.", "In a crystal of molecules, the gap in r²SCAN+rVV10 was typically 35 to 45% narrower than by G₀W₀ in our tests."], "caution": "The crystal's structure or ground state is in some doubt; see the notes after the results.", "values": {"electron_mass_mₑ": 5.3, "electron_masses_by_direction_mₑ": {"along a": 1.9, "along b": 20, "normal to the ab plane": "over 50"}, "electron_density_of_states_mass_mₑ": 6.9, "effective_density_of_conduction_states_at_300_K_per_cm3": 4.5e+20, "conduction_bottom_at": "near k = (0, 0.4, 0)", "distance_to_the_next_conduction_band_eV": 0.0, "hole_mass_mₑ": 9.6, "hole_masses_by_direction_mₑ": {"along a": 3.8, "along b": 21, "normal to the ab plane": "over 50"}, "hole_density_of_states_mass_mₑ": 8.7, "effective_density_of_valence_states_at_300_K_per_cm3": 6.4e+20, "valence_top_at": "near k = (0, 0.4, 0)", "distance_to_the_next_valence_band_eV": 0.0}, "structure": {"cell": {"a": 3.732, "b": 7.327, "c": 20.554, "beta": 92.45}, "sites": [["C", "2a", 0.0102, 0, 0.4025], ["C", "2a", 0.0633, 0.8641, 0.1681], ["C", "2a", 0.0872, 0.5926, 0.6544], ["C", "2a", 0.0714, 0.1072, 0.0906], ["C", "2a", 0.1125, 0.8625, 0.2849], ["C", "2a", 0.1195, 0.5002, 0.9551], ["C", "2a", 0.13, 0.2543, 0.8768], ["C", "2a", 0.166, 0.8299, 0.3935], ["C", "2a", 0.1645, 0.0398, 0.1521], ["C", "2a", 0.2204, 0.3258, 0.9385], ["C", "2a", 0.2367, 0.0681, 0.8609], ["C", "2a", 0.2834, 0.8624, 0.708], ["C", "2a", 0.4244, 0.558, 0.4364], ["H", "2a", 0.0275, 0.5583, 0.55], ["H", "2a", 0.0219, 0.8946, 0.7266], ["H", "2a", 0.1877, 0.5521, 1.0034], ["H", "2a", 0.1561, 0.2438, 0.0785], ["H", "2a", 0.1107, 0.0105, 0.816], ["H", "2a", 0.2365, 0.4668, 0.4105], ["H", "2a", 0.3226, 0.1209, 0.1865], ["H", "2a", 0.3717, 0.2401, 0.9727], ["H", "2a", 0.3361, 0.0723, 0.5914], ["H", "2a", 0.42, 0.987, 0.6944], ["H", "2a", 0.4923, 0.5048, 0.4846], ["H", "2a", 0.4412, 0.7867, 0.7447], ["O", "2a", 0.1692, 0.7824, 0.2269], ["O", "2a", 0.2364, 0.7573, 0.6491], ["O", "2a", 0.2638, 0.7336, 0.4467], ["O", "2a", 0.4497, -0.0221, 0.894], ["N", "2a", 0.0397, 0.5251, 0.7138], ["N", "2a", 0.2213, 0.759, 0.335]], "relaxed_in": "r²SCAN+rVV10", "starting_structure": "a measured one from the Crystallography Open Database"}, "ground_state": {"method": "r²SCAN+rVV10", "program": "dft", "energy_above_hull_meV_per_atom": 267, "magnetic_order": "none"}, "notes_on_the_results": {"notes": ["Electrons, whose edge lies at a point near k = (0, 0.4, 0): 1.95 mₑ along a, 20.2 along b and over 2600 normal to the ab plane, with a harmonic mean of 5.33. Their density-of-states mass, with all bands and valleys, is 6.89 mₑ. At the edge's own wavevector, the next band lies 0.02 eV higher. Among the states within 0.1 eV of the edge, that vertical distance falls to zero.", "Holes, whose edge lies at a point near k = (0, 0.4, 0): 3.80 mₑ along a, 21.1 along b and 890 normal to the ab plane, with a harmonic mean of 9.63. Their density-of-states mass, with all bands and valleys, is 8.66 mₑ. At the edge's own wavevector, the next band lies 0.01 eV lower. Among the states within 0.1 eV of the edge, that vertical distance falls to zero.", "The remaining notes are on the crystal's structure and ground state.", "Its volume ends 8% smaller and its cell's a ends 7% shorter than in the measured structure from which it began. The calculation leaves out thermal and zero-point expansion."], "on_the_method": {"known_error": "We have no test on crystals of molecules or on bands as narrow as its electrons' and holes', whose masses depend strongly on the functional, and whose real carriers often hop as small polarons."}}, "run_times": {"this_property": ["r²SCAN+rVV10 single point with band energies, 6 runs (62 atoms, 18 k-points): from 17 s (bands at 2 k-points) to 2.8 min (bands at 320 k-points) on 16 vCPUs, summing to 7.0 min.", "BoltzTraP2, band interpolation and Boltzmann transport (62 atoms, 8 bands, 230 irreducible k-points): 3 s on 4 vCPUs (AMD EPYC).", "Together these used 1.9 vCPU-hours."]}}